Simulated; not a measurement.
{"formula": "DyRh2Ge2", "space_group": "I4/mmm", "property": "relaxed structure and formation energy", "method": {"name": "r²SCAN", "program": "our DFT code", "known_error": "On compounds of trivalent lanthanides with 4f in the core in our tests, it missed measured volumes by 1.5% and five formation enthalpies by 0.1 eV per atom on average. Its competing phases and elements may have used one too. Put on one zero, their energies agreed within 0.13 meV per atom in nine of ten, but about one magnetic run in fifty ended in another state."}, "notes": ["A learned potential took the relaxation's first steps, and DFT finished it. No distortion of lower symmetry was looked for, except any that an order of spins or orbitals brings, so the crystal may be unstable against one.", "The hull is built from a list of measured and predicted phases of these elements, in the same method. Most of those were relaxed by a learned potential and then loosely by DFT, which in a few left the potential's cell as it was.", "The states at the Fermi level are averaged over about 0.1 eV.", "The formation energy is relative to hcp Dy (taken without spin, though weak 5d moments would lower it by about 20 meV per atom), fcc Rh and diamond Ge.", "Our list of phases has no other structure of this formula, so none was compared.", "Dy is calculated as trivalent, with its 4f electrons held in the core, so their moment and levels are left out. Its PAW file is pslibrary's, regenerated with an added f projector that was set by agreement with VASP.", "Holding 4f in the core leaves false steps in formation energy from one lanthanide to the next. The energy above the hull mostly cancels these steps. A frozen 4f shell overstates the lanthanides' contraction. In our r²SCAN tests against measured cells, insulators' volumes were typically 2% too large with Pr or Nd and 1 to 2% too small with Dy to Tm, against 0.5% too large with Y, La or Lu."], "structure": {"cell": {"a": 4.103, "c": 10.281}, "sites": [["Dy", "2a", 0, 0, 0], ["Rh", "4d", 0, 0.5, 0.25], ["Ge", "4e", 0, 0, 0.3783]], "relaxed_in": "r²SCAN", "before_relaxation": {"source": "a calculated one from the Materials Project", "space_group": "I4/mmm", "cell": {"a": 4.103, "c": 10.295}, "sites": [["Dy", "2a", 0, 0, 0], ["Rh", "4d", 0, 0.5, 0.25], ["Ge", "4e", 0, 0, 0.3786]]}}, "values": {"formation_energy_eV_per_atom": -0.96, "energy_above_hull_meV_per_atom": 0, "band_gap_eV": 0.0, "states_at_fermi_level_per_eV_per_atom": 0.48, "unenhanced_sommerfeld_coefficient_mJ_per_K2_per_mol_of_atoms": 1.13, "density_g_per_cm3": 9.85, "volume_Å3_per_atom": 17.31, "magnetic_order_without_4f_moments": "none", "dimensions_of_bonding": 3, "is_polar": false, "nearest_neighbours_Å": {"Rh–Ge": 2.44, "Dy–Ge": 3.16}, "neighbours": {"Dy": "8 Ge at 3.16 Å and 8 Rh at 3.29 Å", "Rh": "4 Ge at 2.44 Å, 4 Rh at 2.90 Å and 4 Dy at 3.29 Å", "Ge": "4 Rh at 2.44 Å, 1 Ge at 2.50 Å and 4 Dy at 3.16 Å"}, "lowest_mixture_of_other_formulas": [{"formula": "Dy4Rh7Ge6", "space_group": "Im-3m", "share_of_atoms": 0.68, "formation_energy_eV_per_atom": -1.021, "structure_is_from": "the Materials Project"}, {"formula": "Dy2Rh3Ge5", "space_group": "Ibam", "share_of_atoms": 0.2, "formation_energy_eV_per_atom": -0.842, "structure_is_from": "the Materials Project"}, {"formula": "RhGe", "space_group": "Pnma", "share_of_atoms": 0.12, "formation_energy_eV_per_atom": -0.558, "structure_is_from": "the Materials Project"}], "energy_above_that_mixture_meV_per_atom": -30}, "notes_on_the_results": {"notes": ["The relaxed crystal is itself among the listed phases, one from the Materials Project, and the Materials Project or the COD lists a sample in its space group.", "No lower state came from starting with parallel spins."]}, "run_times": {"relaxation_and_ground_state": ["The learned potential PET-OMat, first guess at the structure, which DFT may not use (5 atoms): 15 s on 4 vCPUs (AMD EPYC).", "Our DFT code, r²SCAN single point, 5 runs (5 atoms): from 6 s (400 k-points, light settings) to 20 s (400 k-points, spin-polarised, light settings) on 4 vCPUs, summing to 56 s.", "Our DFT code, r²SCAN relaxation (5 atoms, 512 k-points, 5 steps): 15 s on 4 vCPUs (AMD EPYC).", "Our DFT code, r²SCAN single point with band energies (5 atoms, 512 k-points, bands at 210 k-points): 19 s on 4 vCPUs (AMD EPYC).", "Together these used 7.0 vCPU-minutes."]}}